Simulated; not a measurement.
{"formula": "La2Pd4GaSn", "space_group": "P-3m1", "property": "electric field gradients and quadrupole couplings", "method": {"name": "r²SCAN", "program": "our DFT code", "known_error": "In our tests on 74 crystals, 83 quadrupole couplings of various elements lay typically 10% from the measured ones, and within 25% four times in five, though small ones can be far off."}, "notes": ["The gradients are for atoms at rest. Vzz is the tensor's principal value of largest size. A coupling is the size of eQVzz/h, for the isotope's tabulated quadrupole moment Q (Stone, IAEA, INDC(NDS)-0833, 2021). A site's number counts its element's sites in the structure's order.", "Spin–orbit coupling is left out, which can move the gradients at and beside Sn. In our tests it moved some heavy elements' by next to nothing, and Bi's in Bi₂Se₃ by over half."], "caution": "Some of these results are doubtful; see the notes after them.", "values": {"sites": {"La": {"Vzz_1e21_V_per_m2": -6.77, "asymmetry": 0.0, "isotope": "139La", "quadrupole_coupling_size_MHz": 33.7, "highest_NQR_line_MHz": 7.23}, "Pd1": {"Vzz_1e21_V_per_m2": 6.33, "asymmetry": 0.0, "isotope": "105Pd", "quadrupole_coupling_size_MHz": 101, "highest_NQR_line_MHz": 30.3}, "Pd2": {"Vzz_1e21_V_per_m2": 8.37, "asymmetry": 0.0, "isotope": "105Pd", "quadrupole_coupling_size_MHz": 134, "highest_NQR_line_MHz": 40.1}, "Ga": {"Vzz_1e21_V_per_m2": 10.6, "asymmetry": 0.0, "Vzz_axis": "along c", "isotope": "69Ga", "quadrupole_coupling_size_MHz": 44.0, "highest_NQR_line_MHz": 22.0}, "Sn": {"Vzz_1e21_V_per_m2": 7.75, "asymmetry": 0.0}}}, "structure": {"cell": {"a": 4.553, "c": 9.538}, "sites": [["La", "2d", "1/3", "2/3", 0.2459], ["Pd", "2d", "1/3", "2/3", 0.5778], ["Pd", "2d", "1/3", "2/3", 0.9342], ["Ga", "1a", 0, 0, 0], ["Sn", "1b", 0, 0, 0.5]], "relaxed_in": "r²SCAN", "starting_structure": "a calculated one from the Open Quantum Materials Database"}, "ground_state": {"method": "r²SCAN", "program": "our DFT code", "energy_above_hull_meV_per_atom": 48, "magnetic_order": "none"}, "notes_on_the_results": {"notes": ["By Löwdin's projections, Ga's p orbital along the axis of Vzz holds 0.61 electrons, and the two across it 0.83 each on average. These counts move charge from anions to cations, so they compare only between sites with like neighbours, and to about 0.03 electron. In our tests such counts followed large changes of a gradient, but not always those of about 10%.", "The gradient at Pd1 and Pd2 is what is left of large parts that cancel. In our repeats of gradients over 0.3 × 10²¹ V/m² that passed our other checks, our DFT code's and VASP's sizes differed by over a quarter at 3 of 36 sites of Pd and 12 of 55 of Pt.", "At La, Pd1, Pd2 and Sn, a coarser mesh of k-points may change the gradient by up to a quarter, or by 0.04 × 10²¹ V/m² where it is small."]}, "run_times": {"this_property": ["Our DFT code, r²SCAN single point with electric field gradients, 2 runs (8 atoms): 12 s (1,344 k-points) and 18 s (2,916 k-points) on 16 vCPUs (AMD EPYC).", "Our DFT code, r²SCAN single point (8 atoms, 576 k-points): 31 s on 4 vCPUs (AMD EPYC).", "Together these used 10 vCPU-minutes."]}}